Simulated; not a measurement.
{"formula": "LaYO2(O2)", "space_group": "Cm", "property": "surface energy and band edges", "of": {"face": "(1 0 0)", "terminations": ["half a plane of O, with O at 0.47 Å and Y at 0.76 Å beneath it as cut", "half a plane of O, with O at 1.05 Å, O at 1.52 Å and La at 1.86 Å beneath it as cut"]}, "method": {"name": "r²SCAN on a slab", "program": "dft"}, "notes": ["The cut leaves half of one plane on each side, and a face that ends in a whole plane can have very different values.", "The cut breaks 9.7 La–O (2.37 to 2.68 Å), 9.7 Y–O (2.29 to 2.67 Å) and 1.9 O–O (1.49 Å) bonds per nm², for the two new faces together.", "The slab's two sides differ, so its energy and stress are their means, and any pair of numbers is in the order of the terminations.", "The slab is bare and stoichiometric. A learned potential (PET-OMat) chose its cut.", "The remaining notes are on the crystal's structure and ground state.", "The gap in r²SCAN is typically 20 to 30% too narrow, by our tests."], "caution": "Some of these results are doubtful; see the notes after them.", "values": {"mean_surface_energy_J_per_m2": null, "ionisation_energy_eV": null, "electron_affinity_eV": null}, "structure": {"cell": {"a": 6.66, "b": 3.981, "c": 6.462, "beta": 98.01}, "sites": [["La", "2a", 0, 0, 0], ["Y", "2a", 0.398, 0, 0.4614], ["O", "2a", 0.0522, 0, 0.387], ["O", "2a", 0.3546, 0, 0.1062], ["O", "2a", 0.624, 0, 0.7869], ["O", "2a", 0.7826, 0, 0.6462]], "relaxed_in": "r²SCAN", "starting_structure": "a calculated one from the Alexandria database", "slab": {"atoms": 84, "thickness_A": 23.1, "surface_cell": {"a": 6.46, "b": 7.96, "gamma": 90.0}}}, "ground_state": {"method": "r²SCAN", "program": "dft", "energy_above_hull_meV_per_atom": 28, "magnetic_order": "none"}, "notes_on_the_results": {"notes": ["As cut, the slab has an electric field inside, from a polar cut or from charge that passes between its sides, and it wasn't relaxed. Another termination of this face needn't have one. Such a field tilts a slab's levels, and makes its energy depend on its thickness. So its figures are unreliable, and none is given as a value."], "on_the_method": {"known_error": "None applies, since it gives no value."}}, "run_times": {"this_property": ["The learned potential PET-OMat, first guess at the structure, which DFT may not use (6 atoms): 12 s on 4 vCPUs (Intel Xeon).", "The learned potential PET-OMat, screening and relaxations of candidate slabs, 6 runs (at most 128 atoms): from 28 s (1 face) to 2.3 min (12 faces) on 16 vCPUs, summing to 7.4 min.", "r²SCAN single point, 13 runs: from 22 s (42 atoms, 18 k-points, cell with vacuum) to 11 min (84 atoms, 63 k-points, cell with vacuum) on 16 vCPUs, summing to 46 min.", "r²SCAN single point, 9 runs: from 5 s (6 atoms, 144 k-points) to 93 s (36 atoms, 16 k-points, cell with vacuum) on 4 vCPUs, summing to 3.9 min.", "r²SCAN relaxation in a fixed cell (36 atoms, 9 k-points, cell with vacuum, 6 steps): 2.4 min on 4 vCPUs (Intel Xeon Platinum 8375C).", "r²SCAN relaxation in a fixed cell (54 atoms, 9 k-points, cell with vacuum, 6 steps): 40 s on 16 vCPUs (AMD EPYC).", "r²SCAN single point with band energies (54 atoms, 16 k-points, bands at 20 k-points, cell with vacuum): 83 s on 16 vCPUs (AMD EPYC).", "r²SCAN single point with band energies, 2 runs (6 atoms, bands at 1 k-point): 6 s (64 k-points) and 11 s (108 k-points) on 4 vCPUs (AMD EPYC).", "HSE06 single point with band energies (6 atoms, 64 k-points, bands at 7 k-points): 17 s on 16 vCPUs (AMD EPYC).", "HSE06 single point (36 atoms, 4 k-points, cell with vacuum): 7.2 min on 16 vCPUs (AMD EPYC).", "Together these used 17 vCPU-hours.", "These runs were for 8 cuts of its faces together."]}}